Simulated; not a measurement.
{"formula": "CaPdSi2", "space_group": "Immm", "property": "optical response and colour of a metal", "method": {"name": "r²SCAN", "program": "dft", "known_error": "In our tests on 21 metals, its reflectance near 633 nm missed the measured one by 4 percentage points in the median, but by 19 to 28 in copper, TiN and AuAl₂, and in an earlier test by 38 in VN."}, "notes": ["The spectrum is that of independent particles, without local fields or spin–orbit coupling. The free electrons' damping isn't calculated, but taken as 0.1 eV. The transitions between bands are smeared by 0.1 eV, and their lifetimes, which would smooth peaks and dips, are left out.", "A reflectance is a flat surface's at normal incidence, and the colour is that of its mirror reflection in daylight. They and ε are means over polarisations. The film is free-standing and has that mean ε, and the sunlight is AM1.5G. The sphere is far smaller than the wavelength, and a value for a range is a mean over photon energy.", "The lowest plasmon is taken as the first energy at which ε₁ rises through zero with an ε₂ under 2, or under 5 if that zero is sharp. The strongest peak of energy loss can lie far higher. Over 8 eV ε₁ often grazes zero, so the plasmon can be many eV wide, and another zero could have counted. Its energy hasn't been tested against measurement."], "caution": "The crystal's structure or ground state is in some doubt; see the notes after the results.", "values": {"unscreened_plasma_energy_of_free_electrons_eV": 3.51, "least_unscreened_plasma_energy_over_polarisations_eV": 2.15, "polarisation_of_plasmon_and_onset": "along a", "lowest_plasmon_eV": 15.08, "interband_onset_eV": null, "reflectance_percent": {"450 nm": 47, "550 nm": 50, "633 nm": 50, "650 nm": 50}, "permittivity_at_633_nm": {"ε1": 0.49, "ε2": 17}, "interband_ε2": {"0.5 eV": 41, "0.75 eV": 34, "1 eV": 33, "1.25 eV": 28, "1.5 eV": 20, "2 eV": 17, "3 eV": 11, "5 eV": 7.8}, "colour_CIELAB": {"L*": 76, "a*": -1, "b*": 3, "C*": 3}, "sunlight_absorbed_by_an_opaque_piece_percent": 45, "daylight_through_a_10_nm_film_percent": 29, "width_of_hyperbolic_range_eV": 0.0, "absorption_of_a_small_sphere_in_water_um2_per_um3": {"400 to 700 nm": 17, "700 to 1350 nm": 6.7}, "mean_interband_ε2_from_800_to_2500_nm": 31}, "structure": {"cell": {"a": 4.334, "b": 8.677, "c": 15.575}, "sites": [["Ca", "4g", 0, 0.244, 0], ["Ca", "4i", 0, 0, 0.2025], ["Pd", "8l", 0, 0.2494, 0.3496], ["Si", "4i", 0, 0, 0.4209], ["Si", "4j", 0.5, 0, 0.0733], ["Si", "8l", 0, 0.3574, 0.1916]], "relaxed_in": "r²SCAN", "starting_structure": "a guess, made by putting other elements into a known structure and scaling its cell"}, "ground_state": {"method": "r²SCAN", "program": "dft", "energy_above_hull_meV_per_atom": 84, "magnetic_order": "none"}, "notes_on_the_results": {"notes": ["The free electrons' plasma energy is 3.51 eV (4.9 along a, 2.2 along b and 2.9 along c). The plasmon is given for light polarised along a, where the crystal conducts best. That polarisation's ε₁ first rises through zero at 1.48 eV, but with an ε₂ of 13 that is too damped to count as a plasmon. The lowest zero that is sharp, or has little loss, is the plasmon at 15.08 eV.", "For light polarised along a, the ε₂ of the transitions between bands is already over 1 at 0.3 eV, the lowest energy that is looked at, so no onset is given. A clear window, in which it stays under 1 just above the plasmon, is looked for only where the plasmon lies under 5 eV.", "At 633 nm, by axis, ε is 3.2 + 12i along a, 3.3 + 18i along b and −5.0 + 21i along c. Depending on the polarisation, it reflects 42% along a, 49% along b and 59% along c, a contrast of 18 points by the unrounded values.", "The absorption of a small sphere of it in water has no strong, clear peak between 0.5 and 5 eV, but rises to 66 μm² per μm³ by 5 eV. The sphere's plasmon needs ε₁ near −3.5 and a small ε₂.", "From 1.49 eV to 4.50 eV, ε₁ is negative for one polarisation and positive for another, and that is the widest of several such stretches. But to count as hyperbolic it has to be larger in size than ε₂ in both, and no such range is 0.05 eV wide. Within that stretch it comes nearest at 3.16 eV, where ε is 1.7 + 12i along a, 4.6 + 11i along b and −4.3 + 9.4i along c.", "The remaining notes are on the crystal's structure and ground state.", "Another structure of this formula, one from OQMD in space group Cmcm, lies 41 meV per atom below the crystal."]}, "run_times": {"this_property": ["r²SCAN single point with independent-particle optics (16 atoms, 225 k-points, 200 bands, k·p interpolation between the k-points): 47 s on 16 vCPUs (AMD EPYC)."]}}